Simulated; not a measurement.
{"formula": "V5NiIr4", "space_group": "P4/mmm", "property": "relaxed structure and formation energy", "method": {"name": "r²SCAN", "program": "dft", "known_error": "On magnetic metals in our tests, it missed measured formation enthalpies by 0.08 eV per atom and volumes by 2% on average. Its competing phases and elements may have used any of our builds. Put on one zero, their energies agreed within 0.13 meV per atom in nine of ten, but about one magnetic run in fifty ended in another state."}, "notes": ["A learned potential took the relaxation's first steps, and DFT finished it. No distortion of lower symmetry was looked for, except any that an order of spins or orbitals brings, so the crystal may be unstable against one.", "The hull is built from a list of measured and predicted phases of these elements, in the same method. Most of those were relaxed by a learned potential and then loosely by DFT, which in a few left the potential's cell as it was.", "In our tests the cohesive energies of 22 transition metals missed by 0.4 eV per atom on average, and a compound carries its elements' errors in proportion.", "The states at the Fermi level are averaged over about 0.1 eV.", "A label such as V1 counts that element's sites, in the structure's order.", "The formation energy is relative to bcc V, ferromagnetic fcc Ni and fcc Ir.", "Our list of phases has no other structure of this formula, so none was compared.", "r²SCAN can give a metal moments that are too large, or that the real one lacks, and can choose the wrong order."], "caution": "Some of these results are doubtful; see the notes after them.", "structure": {"cell": {"a": 2.746, "c": 17.813}, "sites": [["V", "1a", 0, 0, 0], ["V", "2g", 0, 0, 0.2039], ["V", "2g", 0, 0, 0.4064], ["Ni", "1d", 0.5, 0.5, 0.5], ["Ir", "2h", 0.5, 0.5, 0.101], ["Ir", "2h", 0.5, 0.5, 0.3073]], "relaxed_in": "r²SCAN", "before_relaxation": {"source": "a calculated one from the Alexandria database", "space_group": "P4/mmm", "cell": {"a": 2.738, "c": 18.167}, "sites": [["V", "1a", 0, 0, 0], ["V", "2g", 0, 0, 0.2035], ["V", "2g", 0, 0, 0.4054], ["Ni", "1d", 0.5, 0.5, 0.5], ["Ir", "2h", 0.5, 0.5, 0.1013], ["Ir", "2h", 0.5, 0.5, 0.3053]]}}, "values": {"formation_energy_eV_per_atom": -0.461, "energy_above_hull_meV_per_atom": 88, "cohesive_energy_eV_per_atom": 6.11, "band_gap_eV": 0.0, "states_at_fermi_level_per_eV_per_atom": 0.88, "unenhanced_sommerfeld_coefficient_mJ_per_K2_per_mol_of_atoms": 2.08, "density_g_per_cm3": 13.38, "volume_Å3_per_atom": 13.43, "magnetic_order": "ferromagnetic", "kind_of_order_is_decided_in_this_method": false, "net_moment_μB_per_formula_unit": 3.88, "dimensions_of_bonding": 3, "is_polar": false, "nearest_neighbours_Å": {"V–Ni": 2.56, "V–Ir": 2.62}, "neighbours": {"V1": "8 Ir at 2.65 Å and 4 V at 2.75 Å [cuboctahedron]", "V2": "8 Ir (4 at 2.67 and 4 at 2.68 Å) and 4 V at 2.75 Å [cuboctahedron]", "V3": "4 Ni at 2.56 Å, 4 Ir at 2.62 Å and 4 V at 2.75 Å [cuboctahedron]", "Ni": "8 V at 2.56 Å and 4 Ni at 2.75 Å [cuboctahedron]", "Ir1": "8 V (4 at 2.65 and 4 at 2.67 Å) and 4 Ir at 2.75 Å [cuboctahedron]", "Ir2": "8 V (4 at 2.62 and 4 at 2.68 Å) and 4 Ir at 2.75 Å [cuboctahedron]"}, "shortest_distances_of_other_pairs_Å": {"Ni–Ir": 3.43}, "lowest_mixture_of_other_formulas": [{"formula": "VIr", "space_group": "Cmmm", "share_of_atoms": 0.733, "formation_energy_eV_per_atom": -0.605, "structure_is_from": "the Materials Project"}, {"formula": "V3Ir", "space_group": "Pm-3n", "share_of_atoms": 0.133, "formation_energy_eV_per_atom": -0.563, "structure_is_from": "the Materials Project"}, {"formula": "VNi3", "space_group": "I4/mmm", "share_of_atoms": 0.133, "formation_energy_eV_per_atom": -0.223, "structure_is_from": "the Materials Project"}], "energy_above_that_mixture_meV_per_atom": 88}, "notes_on_the_results": {"notes": ["The magnetic order is undecided, since the lowest states are too close to rank with confidence.", "Its bands and formation energy have no values with spin–orbit coupling, since the further runs for that didn't find the crystal's magnetic state again. Those runs have no gap, with the coupling or without it."]}, "run_times": {"relaxation_and_ground_state": ["The learned potential PET-OMat, first guess at the structure, which DFT may not use (10 atoms): 9 s on 4 vCPUs (Intel Xeon).", "r²SCAN single point, 23 runs (10 atoms): from 12 s (392 k-points, light settings) to 3.5 min (392 k-points, spin-polarised, light settings) on 4 vCPUs (AMD EPYC), summing to 18 min.", "r²SCAN single point, 20 runs (20 atoms, spin-polarised): from 23 s (196 k-points, light settings) to 60 s (324 k-points) on 16 vCPUs, summing to 14 min.", "r²SCAN relaxation, 7 runs (spin-polarised): from 17 s (10 atoms, 288 k-points, 4 steps) to 58 s (20 atoms, 338 k-points, 4 steps) on 16 vCPUs, summing to 3.2 min.", "r²SCAN single point (20 atoms, 196 k-points, spin-polarised, light settings): 79 s on 16 vCPUs (AMD EPYC).", "r²SCAN single point with band energies (10 atoms, 676 k-points, bands at 198 k-points, spin-polarised): 27 s on 16 vCPUs (AMD EPYC).", "r²SCAN single point with density of states (10 atoms, 162 k-points, 1,296-point k-mesh for the density of states, spin-polarised): 14 s on 16 vCPUs (AMD EPYC).", "r²SCAN+SOC single point with density of states (10 atoms, 162 k-points, 1,296-point k-mesh for the density of states): 45 s on 16 vCPUs (AMD EPYC).", "Together these used 6.5 vCPU-hours."]}}